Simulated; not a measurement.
{"material": "amorphous Al₅₅Na₂₇Zr₁₈ oxide", "family": "silicate glasses and oxynitrides", "design": {"base": "Al", "second": "Zr", "second_percent": 18, "third": "Na", "third_percent": 27, "fourth": null, "fourth_percent": 0, "nitrogen": 0}, "nominal_atomic_percent": {"Al": 23.71, "Na": 11.64, "O": 56.9, "Zr": 7.76}, "method": "One cell of this glass, which learned potentials quenched from the melt and DFT then relaxed. One cell's values scatter about the glass's. Springs kept the hot anions from pairing. So fast a quench leaves more disorder than a real glass has, and the composition may really crystallise or unmix. VASP then calculated the cells in r²SCAN+rVV10 at one k-point, without spin. A cell counts as relaxed if no force is over 0.15 eV/Å. A learned potential proposes how the ions follow a strain or a field, and directions in which it slides are pinned. That can leave one cell's modulus a fifth too high. The moduli are Voigt's averages, an upper bound. Neighbours are counted within 1.32 times the cation's usual distance to its three nearest anions, and their means are over the cations. The mean bond length averages each kind of bond's median. The formation energy is from the elements' crystals and molecules, whose runs had their own cutoff and k-meshes, with no correction. The electrons' responses are plain r²SCAN's. The spectrum is of independent electrons on a finer mesh, with the empty bands raised by HSE06's shift. Tauc's line is fitted where α is 30,000 to 200,000 per cm, and no gap is given where it ends well below the cells' lowest transitions. The index is at 633 nm, from ε∞ in a finite field, with that spectrum's dispersion.", "check_against_measurements": {"summary": "Against measurements on dense films and bulk glasses of oxides and oxynitrides, this method's mean error, and its root-mean-square error in a change, were: density 1% low and 5% (45 cases); Young's modulus 18% low and 21% (29 cases); index 1% high and 3% (34 cases); dielectric constant κ 3% low and 37% (76 cases); Tauc gap 13% low and 23% (31 cases, and 1 with no value). Over amorphous materials of all sorts, they were 1% high and 2% for 50 bond lengths, and 1% high and 13% for 53 coordination numbers. No formation energy or thermal conductivity was compared.", "properties": {"density": {"bar": "met", "least_change_taken_as_resolved": "12%"}, "Young's modulus": {"bar": "missed, with an error in a change of 21% (23% among films), against a bar of 11% and 64% for predicting no change", "least_change_taken_as_resolved": "26%"}, "refractive index": {"bar": "missed, with an error in a change of 4.1% among films, against a bar of 3.5% and 19% for predicting no change", "least_change_taken_as_resolved": "7%"}, "dielectric constant κ": {"bar": "missed, with an error in a change of 37% (45% among films), against a bar of 15% and 90% for predicting no change", "least_change_taken_as_resolved": "57%"}, "Tauc gap": {"bar": "missed, with an error in a change of 23%, against a bar of 9% and 39% for predicting no change", "least_change_taken_as_resolved": "26%"}, "mean bond length": {"bar": "missed, with an error in a change of 2.7% among films, against a bar of 2% and 22% for predicting no change", "least_change_taken_as_resolved": "4%"}, "mean coordination number": {"bar": "missed, with an error in a change of 13% (15% among films), against a bar of 10% and 69% for predicting no change", "least_change_taken_as_resolved": "17%"}}}, "atoms_in_the_cell": {"Al": 24, "Na": 12, "O": 58, "Zr": 8}, "density_g_per_cm3": 3.185, "youngs_modulus_gpa": 87.891, "mean_coordination": 4.659, "mean_bond_length_angstrom": 2.023, "formation_energy_ev_per_atom": -3.09, "static_dielectric_constant": 9.208, "refractive_index": 1.684, "tauc_gap_ev": 5.575, "bulk_modulus_gpa": 66.582, "shear_modulus_gpa": 34.333, "electronic_dielectric_constant": 2.775, "hse06_gap_between_levels_at_gamma_ev": 5.22, "failures": [], "structure_from_the_learned_potential": {"cubic_cell_side_angstrom": 11.029, "positions_angstrom": {"Al": [[9.124, 2.203, 0.682], [7.683, 4.921, 1.508], [2.03, 1.268, 4.34], [1.755, 0.164, 7.205], [10.544, 7.87, 10.256], [7.538, 2.602, 7.075], [6.625, 8.547, 8.442], [2.495, 3.816, 2.521], [8.946, 9.512, 3.569], [9.704, 4.089, 5.952], [4.37, 9.879, 7.517], [10.633, 2.637, 3.583], [1.82, 6.171, 9.368], [3.677, 10.136, 4.326], [5.501, 4.147, 3.456], [3.151, 0.815, 1.479], [0.812, 8.921, 5.19], [5.089, 9.557, 1.488], [3.129, 3.893, 10.871], [0.737, 8.28, 7.721], [6.959, 0.333, 8.596], [0.759, 5.655, 6.178], [3.281, 4.052, 5.238], [7.334, 7.504, 10.878]], "Na": [[3.33, 7.328, 5.13], [4.41, 1.901, 9.075], [9.028, 5.863, 8.434], [0.774, 1.37, 10.441], [3.845, 6.393, 1.039], [5.577, 5.194, 9.456], [6.265, 7.216, 2.688], [0.794, 9.82, 2.01], [9.824, 0.327, 6.07], [8.913, 6.229, 3.818], [9.075, 7.914, 6.3], [9.734, 2.119, 8.847]], "O": [[6.601, 8.912, 0.799], [0.621, 3.822, 2.77], [5.205, 0.313, 4.675], [2.755, 0.509, 5.769], [0.382, 3.74, 6.169], [3.794, 8.659, 0.673], [2.908, 10.537, 8.357], [2.195, 9.098, 4.226], [4.369, 9.233, 5.857], [9.507, 2.026, 2.379], [7.456, 0.688, 1.636], [6.735, 6.101, 0.658], [2.213, 2.993, 9.655], [4.904, 8.8, 8.746], [2.246, 0.016, 0.238], [2.809, 0.271, 3.109], [2.05, 7.846, 8.796], [9.364, 5.446, 1.712], [0.766, 8.958, 10.808], [9.994, 5.804, 5.769], [10.262, 9.07, 4.585], [6.469, 1.146, 10.057], [8.732, 3.82, 7.366], [5.486, 0.239, 7.484], [2.096, 4.834, 1.05], [0.325, 1.243, 4.332], [4.964, 9.182, 3.259], [7.107, 7.049, 9.18], [2.936, 2.528, 1.342], [7.52, 9.839, 9.289], [4.796, 0.266, 1.179], [3.291, 5.482, 9.941], [0.952, 7.458, 6.188], [8.063, 10.882, 4.369], [0.33, 6.247, 10.48], [8.983, 8.135, 10.988], [5.919, 2.821, 7.647], [2.676, 2.865, 4.092], [10.281, 7.904, 8.499], [0.752, 1.434, 7.851], [7.705, 3.306, 0.719], [3.975, 4.828, 2.901], [5.019, 3.869, 5.13], [6.953, 5.054, 3.122], [10.393, 3.236, 10.952], [3.272, 3.009, 6.759], [9.239, 3.131, 4.564], [7.002, 8.814, 6.726], [0.713, 9.839, 6.799], [1.117, 5.323, 7.983], [6.0, 2.566, 2.807], [7.658, 8.355, 3.97], [7.019, 2.163, 5.427], [9.461, 9.839, 1.966], [9.416, 0.785, 10.711], [2.33, 5.435, 5.402], [8.218, 1.099, 7.665], [4.843, 3.406, 10.835]], "Zr": [[5.066, 1.895, 6.039], [6.382, 9.612, 5.0], [1.615, 3.275, 7.786], [7.733, 1.712, 3.536], [8.32, 10.271, 0.39], [5.964, 2.007, 0.707], [0.019, 4.776, 0.93], [2.656, 9.361, 10.248]]}}, "structure_relaxed_by_dft": {"cubic_cell_side_angstrom": 11.04, "positions_angstrom": {"Al": [[9.142, 2.202, 0.685], [7.701, 4.916, 1.526], [2.032, 1.259, 4.334], [1.751, 0.166, 7.197], [10.569, 7.877, 10.269], [7.548, 2.601, 7.065], [6.629, 8.561, 8.457], [2.48, 3.807, 2.523], [8.957, 9.521, 3.569], [9.714, 4.098, 5.953], [4.366, 9.885, 7.52], [10.641, 2.638, 3.589], [1.821, 6.176, 9.38], [3.684, 10.141, 4.32], [5.496, 4.139, 3.448], [3.161, 0.811, 1.469], [0.814, 8.921, 5.184], [5.107, 9.57, 1.487], [3.128, 3.901, 10.89], [0.746, 8.295, 7.722], [6.957, 0.342, 8.599], [0.764, 5.662, 6.186], [3.28, 4.049, 5.228], [7.358, 7.518, 10.906]], "Na": [[3.325, 7.34, 5.184], [4.412, 1.934, 9.086], [9.037, 5.875, 8.43], [0.789, 1.381, 10.435], [3.719, 6.428, 1.12], [5.59, 5.272, 9.625], [6.249, 7.203, 2.69], [0.789, 9.813, 2.014], [9.849, 0.358, 6.071], [8.897, 6.252, 3.84], [9.096, 7.943, 6.326], [9.732, 2.117, 8.86]], "O": [[6.625, 8.922, 0.816], [0.616, 3.823, 2.777], [5.215, 0.308, 4.676], [2.757, 0.497, 5.76], [0.381, 3.748, 6.168], [3.817, 8.67, 0.671], [2.898, 10.537, 8.348], [2.201, 9.097, 4.217], [4.376, 9.242, 5.859], [9.524, 2.031, 2.38], [7.48, 0.697, 1.623], [6.772, 6.106, 0.666], [2.241, 3.004, 9.647], [4.906, 8.821, 8.762], [2.279, 0.02, 0.207], [2.822, 0.268, 3.103], [2.058, 7.85, 8.797], [9.376, 5.442, 1.741], [0.793, 8.947, 10.835], [10.004, 5.817, 5.786], [10.269, 9.06, 4.583], [6.469, 1.184, 10.042], [8.749, 3.812, 7.37], [5.481, 0.234, 7.493], [2.082, 4.83, 1.054], [0.324, 1.236, 4.326], [4.976, 9.2, 3.255], [7.122, 7.074, 9.208], [2.906, 2.52, 1.337], [7.506, 9.862, 9.316], [4.814, 0.269, 1.179], [3.289, 5.506, 9.984], [0.957, 7.464, 6.191], [8.075, 10.891, 4.365], [0.325, 6.245, 10.481], [9.007, 8.148, 10.999], [5.923, 2.804, 7.633], [2.67, 2.857, 4.087], [10.305, 7.919, 8.511], [0.745, 1.435, 7.843], [7.724, 3.309, 0.724], [3.964, 4.814, 2.894], [5.014, 3.853, 5.116], [6.952, 5.051, 3.128], [10.407, 3.238, 10.958], [3.263, 2.998, 6.746], [9.246, 3.124, 4.573], [7.007, 8.826, 6.739], [0.716, 9.846, 6.787], [1.13, 5.328, 7.988], [6.008, 2.562, 2.803], [7.662, 8.364, 3.963], [7.022, 2.159, 5.42], [9.482, 9.852, 1.969], [9.424, 0.788, 10.716], [2.325, 5.431, 5.394], [8.218, 1.093, 7.658], [4.841, 3.416, 10.876]], "Zr": [[5.059, 1.887, 6.042], [6.388, 9.613, 5.0], [1.613, 3.275, 7.784], [7.746, 1.715, 3.539], [8.346, 10.278, 0.386], [5.98, 2.011, 0.704], [0.011, 4.777, 0.935], [2.679, 9.365, 10.247]]}}, "run_times": ["melt and quench on the learned potential PET-MAD-S 1.6 (with VASP's single points, to correct its pressure), 6 runs (102 to 103 atoms): 2,884 to 7,005 s each on 4 vCPUs (AMD EPYC, Intel Xeon).", "r²SCAN+rVV10 relaxation in VASP, 6 runs (102 to 103 atoms): 680 to 1,694 s each on 16 vCPUs (AMD EPYC, Intel Xeon).", "r²SCAN response to a field in VASP, 4 runs (102 atoms): 1,024 to 1,764 s each on 16 vCPUs (AMD EPYC, Intel Xeon).", "r²SCAN+rVV10 force constants in VASP, 4 runs (102 atoms): 779 to 1,312 s each on 16 vCPUs (AMD EPYC, Intel Xeon).", "r²SCAN+rVV10 elastic constants in VASP, 6 runs (102 to 103 atoms): 1,297 to 2,092 s each on 16 vCPUs (AMD EPYC, Intel Xeon).", "HSE06 levels in VASP, 4 runs (102 atoms): 119 to 233 s each on 16 vCPUs (Intel Xeon).", "r²SCAN optical spectrum in VASP, 4 runs (102 atoms): 456 to 667 s each on 16 vCPUs (AMD EPYC, Intel Xeon)."]}